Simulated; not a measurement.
{"formula": "In2CrWO8", "space_group": "Cmmm", "property": "orbital make-up of the electronic states", "method": {"name": "r²SCAN+U (U = 1 eV on Cr and 3 eV on W), with Löwdin's projections of the states", "program": "our DFT code", "known_error": "In our tests on eleven compounds of Cr to Ni, VASP's U, which acts on other orbitals than our DFT code's, gave the d states 1 to 9 points more of the valence edge, in one made the lowest empty state another band's, and moved the d states' centre up by up to 0.4 eV and the anion's p down by up to 0.6 in the five where those were compared, while another choice of orbitals often changes a share by 10 to 60% of itself."}, "notes": ["Our DFT code projects the states on free atoms' orbitals, made orthogonal by Löwdin's method, and our own script averages over energy, so counts and shares are approximate.", "A shell's centre is the mean energy of the middle 80% of its filled states, over all its element's atoms, and its marks are the means around their 10% and 90% points. Its count includes its share of the bonds, so a formally empty shell has one too.", "What a shell has below the lowest energy that is counted, as in the 2s bands of N, O and F, is left out, so its count can be short.", "Energies are from the valence-band top, and states are counted down to −12 eV, or −17 for In 5s. A shell may have gaps between its marks, so its centre is a mean and needn't be a level. Weight in a distant band can pull a mark far out, and the centre too.", "The U lowers the filled states of the shell that it acts on and raises the empty ones, so these figures depend on its size.", "The shares of the highest filled and the lowest empty state are means over any states that are degenerate with them. Those within 0.3 eV can differ, since a flatter band nearby can outweigh that state.", "The rest of the states lies in shells that aren't named, such as most elements' outer s, or in no orbital, as between the atoms. Most metals' empty p shells aren't projected on, so their neighbours' counts and shares take in part of that weight.", "These states are calculated without spin–orbit coupling, which would split In 5p and W 5d.", "The remaining notes are on the crystal's structure and ground state.", "r²SCAN+U can choose the wrong magnetic order, or give one to a crystal that really has none."], "caution": "The crystal's structure or ground state is in some doubt; see the notes after the results.", "values": {"filled_shells": {"In 5s": {"electrons_per_atom": 0.5, "centre_eV": -5.55, "lower_mark_eV": -6.8, "upper_mark_eV": -2.6}, "In 5p": {"electrons_per_atom": 0.6, "centre_eV": -4.06, "lower_mark_eV": -6.1, "upper_mark_eV": -1.7}, "Cr 3d": {"electrons_per_atom": 3.9, "centre_eV": -3.06, "lower_mark_eV": -5.4, "upper_mark_eV": -0.7}, "W 5d": {"electrons_per_atom": 2.9, "centre_eV": -4.85, "lower_mark_eV": -6.4, "upper_mark_eV": -2.7}, "O 2p": {"electrons_per_atom": 4.9, "centre_eV": -2.95, "lower_mark_eV": -5.6, "upper_mark_eV": -1.0}}, "shares_within_0.3_eV_of_the_valence_band_top_percent": {"O 2p": 55, "Cr 3d": 38, "In 5p": 2, "In 5s": 1, "W 5d": 1, "the rest": 4}, "shares_within_0.3_eV_of_the_conduction_band_bottom_percent": {"Cr 3d": 53, "O 2p": 41, "In 5p": 2, "the rest": 4}, "shares_of_the_highest_filled_state_percent": {"O 2p": 59, "Cr 3d": 36, "In 5s": 2, "the rest": 4}, "shares_of_the_lowest_empty_state_percent": {"Cr 3d": 54, "O 2p": 39, "In 5p": 2, "the rest": 4}}, "structure": {"cell": {"a": 6.615, "b": 6.87, "c": 6.182}, "sites": [["In", "4k", 0, 0, 0.2457], ["Cr", "2b", 0.5, 0, 0], ["W", "2c", 0.5, 0, 0.5], ["O", "4g", 0.2231, 0, 0], ["O", "4h", 0.2121, 0, 0.5], ["O", "8n", 0, 0.3202, 0.2596]], "relaxed_in": "r²SCAN+U (U = 1 eV on Cr and 3 eV on W)", "starting_structure": "a calculated one from the Alexandria database"}, "ground_state": {"method": "r²SCAN+U", "program": "our DFT code", "energy_above_hull_meV_per_atom": 73, "magnetic_order": "antiferromagnetic"}, "notes_on_the_results": {"notes": ["The remaining notes are on the crystal's structure and ground state.", "The electrons with a U may settle in several states, and this is the lowest that a search found in this cell.", "In our tests on oxides of tetravalent or pentavalent Cr, so narrow a gap in r²SCAN with a U was typically a quarter of HSE06's. So it may be several times too narrow, though the only one that we could set against measurement was too wide."]}, "run_times": {"this_property": ["Our DFT code, r²SCAN+U single point with density of states (24 atoms, 96 k-points, 768-point k-mesh for the density of states, spin-polarised): 68 s on 16 vCPUs (AMD EPYC)."]}}